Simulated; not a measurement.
{"formula": "Sc6Co2Ni", "space_group": "Immm", "property": "electric field gradients and quadrupole couplings", "method": {"name": "r²SCAN", "program": "our DFT code", "known_error": "In our tests on 74 crystals, none a known magnet or with a U, 83 quadrupole couplings lay typically 10% from the measured ones, but small ones can be far off, and in four salts with nearly degenerate d orbitals Fe's Mössbauer splittings were mostly 1.6 to 3 times too large."}, "notes": ["The gradients are for atoms at rest. Vzz is the tensor's principal value of largest size. A coupling is the size of eQVzz/h, for the isotope's tabulated quadrupole moment Q (Stone, IAEA, INDC(NDS)-0833, 2021). A site's number counts its element's sites in the structure's order.", "The gradients are those of the magnetic state, whose order, uneven filling of the orbitals or slight distortion can give a site a gradient or an asymmetry that the structure's symmetry forbids. Where it makes a site's atoms differ, the largest is given. An NQR line leaves out the hyperfine field of that order, which would split it.", "The remaining notes are on the crystal's structure and ground state.", "r²SCAN puts the magnetic metals Cr, Fe and Co too low in energy beside many of their compounds, so one that has been made can seem unstable, most of all where that element is among its competing phases."], "caution": "Some of these results are doubtful; see the notes after them.", "values": {"sites": {"Sc1": {"Vzz_1e21_V_per_m2": -1.06, "asymmetry": 0.54, "Vzz_axis": "at 23° to its shortest bond (to Co)", "isotope": "45Sc", "quadrupole_coupling_size_MHz": 5.64, "highest_NQR_line_MHz": 1.17}, "Sc2": {"Vzz_1e21_V_per_m2": 2.88, "asymmetry": 0.51, "Vzz_axis": "along b", "isotope": "45Sc", "quadrupole_coupling_size_MHz": 15.3, "highest_NQR_line_MHz": 3.19}, "Sc3": {"Vzz_1e21_V_per_m2": -3.09, "asymmetry": 0.33, "Vzz_axis": "towards a neighbouring Co", "isotope": "45Sc", "quadrupole_coupling_size_MHz": 16.4, "highest_NQR_line_MHz": 3.48}, "Co1": {"Vzz_1e21_V_per_m2": 3.32, "asymmetry": 0.13, "isotope": "59Co", "quadrupole_coupling_size_MHz": 33.7, "highest_NQR_line_MHz": 7.21}, "Co2": {"Vzz_1e21_V_per_m2": 6.32, "asymmetry": 0.62, "isotope": "59Co", "quadrupole_coupling_size_MHz": 64.1, "highest_NQR_line_MHz": 13.2}, "Ni1": {"Vzz_1e21_V_per_m2": 1.7, "asymmetry": 0.02, "isotope": "61Ni", "quadrupole_coupling_size_MHz": 6.66, "highest_NQR_line_MHz": 3.33}, "Ni2": {"Vzz_1e21_V_per_m2": -5.13, "asymmetry": 0.52, "isotope": "61Ni", "quadrupole_coupling_size_MHz": 20.1, "highest_NQR_line_MHz": 10.5}}}, "structure": {"cell": {"a": 8.61, "b": 8.758, "c": 8.872}, "sites": [["Sc", "8l", 0, 0.1946, 0.1717], ["Sc", "8m", 0.3105, 0, 0.2537], ["Sc", "8n", 0.3224, 0.2654, 0], ["Co", "4e", 0.16, 0, 0], ["Co", "4i", 0, 0, 0.38], ["Ni", "2b", 0, 0.5, 0.5], ["Ni", "2d", 0.5, 0, 0.5]], "relaxed_in": "r²SCAN", "starting_structure": "a calculated one from the Alexandria database"}, "ground_state": {"method": "r²SCAN", "program": "our DFT code", "energy_above_hull_meV_per_atom": 59, "magnetic_order": "antiferromagnetic"}, "notes_on_the_results": {"notes": ["The gradient at Ni1 and Ni2 is less sure than the known error says. In our repeats of gradients over 0.3 × 10²¹ V/m² that passed our other checks, our DFT code's and VASP's sizes differed by over a quarter at 17 of 48 sites of Ni and 12 of 44 of Ir, against 4% of all others.", "At Co1, Co2, Ni1 and Ni2, a coarser mesh of k-points may change the gradient by up to a quarter, or by 0.04 × 10²¹ V/m² where it is small.", "The remaining notes are on the crystal's structure and ground state.", "DFT often gives a metal weak moments that the real one lacks, so this one's may not be real."]}, "run_times": {"this_property": ["Our DFT code, r²SCAN single point with electric field gradients, with its SCF unconverged, 2 runs (36 atoms, spin-polarised): 7.1 min (150 k-points) and 7.6 min (96 k-points) on 16 vCPUs (Intel Xeon).", "Our DFT code, r²SCAN single point with electric field gradients (36 atoms, 150 k-points, spin-polarised): 16 min on 32 vCPUs (AMD EPYC).", "Our DFT code, r²SCAN single point with electric field gradients (36 atoms, 96 k-points, spin-polarised): 49 min on 16 vCPUs (Intel Xeon).", "Together these used 26 vCPU-hours."]}}